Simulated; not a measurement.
{"formula": "C14H10CuN2O8", "space_group": "P-1", "property": "band gap", "method": {"name": "HSE06, without phonons or spin–orbit coupling", "program": "dft", "known_error": "In our tests on nine magnetic oxides of copper, HSE06's gap was always wider than the measured one, by 1.4 eV on average."}, "notes": ["Excitations within a partly filled d shell can absorb light far below this gap.", "The remaining notes are on the crystal's structure and ground state.", "r²SCAN binds monovalent Cu in oxides too weakly against divalent Cu and the metal, by about 0.1 eV for each Cu atom in our test against measurement. So it makes Cu₂O unstable against CuO and Cu, though the real one is stable.", "r²SCAN+rVV10 can choose the wrong magnetic order, or give one to a crystal that really has none."], "caution": "The crystal's structure or ground state is in some doubt; see the notes after the results.", "values": {"band_gap_eV": 3.03, "gap_type": "direct", "valence_top_at": "Γ", "conduction_bottom_at": "Γ", "least_direct_gap_eV": 3.03, "sizes_of_the_largest_moments_within_atomic_spheres_μB": {"Cu": 0.74}}, "structure": {"cell": {"a": 3.586, "b": 9.893, "c": 10.113, "alpha": 114.38, "beta": 99.92, "gamma": 95.54}, "sites": [["N", "2i", 0.0404, 0.365, 0.6662], ["H", "2i", 0.0022, 0.6208, 0.1275], ["H", "2i", 0.0828, 0.3429, 0.4574], ["H", "2i", 0.2092, 0.4728, 0.713], ["H", "2i", 0.3009, 0.9167, 0.6713], ["H", "2i", 0.3852, 0.878, 0.2341], ["Cu", "1a", 0, 0, 0], ["C", "2i", 0.0358, 0.7128, 0.4826], ["C", "2i", 0.0791, 0.6925, 0.2463], ["C", "2i", 0.2489, 0.8575, 0.5511], ["C", "2i", 0.2921, 0.837, 0.3093], ["C", "2i", 0.3414, 0.2803, 0.2024], ["C", "2i", 0.3843, 0.9225, 0.4647], ["C", "2i", 0.4661, 0.2575, 0.0567], ["O", "2i", 0.1182, 0.167, 0.1952], ["O", "2i", 0.3255, 0.6388, 0.9471], ["O", "2i", 0.3416, 0.1243, 0.9485], ["O", "2i", 0.461, 0.4013, 0.3151]], "relaxed_in": "r²SCAN+rVV10", "starting_structure": "a measured one from the Crystallography Open Database"}, "ground_state": {"method": "r²SCAN+rVV10", "program": "dft", "energy_above_hull_meV_per_atom": 193, "band_gap_eV": 1.42, "magnetic_order": "ferromagnetic", "kind_of_order_is_decided_in_this_method": false}, "notes_on_the_results": {"notes": ["Both edges belong to the majority spin.", "The remaining notes are on the crystal's structure and ground state.", "The magnetic order is undecided, since the lowest states are too close to rank with confidence."]}, "run_times": {"this_property": ["HSE06 single point with band energies (35 atoms, 20 k-points, bands at 4 k-points, spin-polarised): 33 s on 16 vCPUs (AMD EPYC)."]}}